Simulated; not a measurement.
{"formula": "GeIrSe", "space_group": "P2_1", "property": "self-trapping of a carrier as a small polaron", "of": {"carrier": "electron"}, "method": {"name": "r²SCAN supercell at one k-point, searched from several distortions in PBEsol, with the carrier's self-interaction avoided by taking its energy from an orbital of the distorted, neutral cell and its forces from a run with a twentieth of it", "program": "VASP 6.6.1, with our DFT code for the permittivities", "known_error": "In 34 cases in oxides and halides, of which only three were free holes, it agreed with measurement on whether a carrier traps itself."}, "notes": ["A starting distortion around a single atom was calculated for Ir, and for no other element.", "Only a few of the crystal's bonds and sites were distorted, so a trap elsewhere isn't ruled out.", "The values leave out spin–orbit coupling.", "The remaining notes are on the crystal's structure and ground state.", "With spin–orbit coupling a gap in r²SCAN is usually too narrow, so it needn't be nearer the real one than the gap without."], "values": {"trapping_energy_eV": 0.0}, "structure": {"cell": {"a": 6.167, "b": 6.13, "c": 6.267, "beta": 113.92}, "sites": [["Ge", "2a", 0.1481, 0, 0.1285], ["Ge", "2a", 0.345, 0.494, 0.4279], ["Ir", "2a", 0.2708, 0.139, 0.5432], ["Ir", "2a", 0.2771, 0.64, 0.0442], ["Se", "2a", 0.1539, 0.7529, 0.6243], ["Se", "2a", 0.3368, 0.2591, 0.9382]], "relaxed_in": "r²SCAN", "starting_structure": "a calculated one from the Alexandria database"}, "ground_state": {"method": "r²SCAN", "program": "our DFT code", "energy_above_hull_meV_per_atom": 43, "magnetic_order": "none"}, "notes_on_the_results": {"notes": ["The supercell has 72 atoms, and its images lie 11.5 Å apart. In that cell, at one mean-value k-point, away from Γ, VASP relaxed three starting distortions with PBEsol, in which none bound the electron, and then the likeliest of them with r²SCAN. In r²SCAN, at that k-point, the undistorted cell's lowest empty orbital is 65% on Ir, 23% on Se and 13% on Ge, counting only what lies within spheres about the atoms, which would miss much of it if it is s-like.", "No self-trapped electron was found. From the likeliest starting structure it spread too far to count as localised in both functionals, even when the forces that it exerts on the atoms were artificially increased. So the trapping energy is given as 0. A large polaron, wider than the cell, isn't ruled out.", "The remaining notes are on the crystal's structure and ground state.", "The crystal lies 43 meV per atom above another structure of this formula, one built by analogy with a form of IrGeAs, in space group P2_1/c.", "At its size, the gap in r²SCAN is typically 20 to 40% too narrow, by our tests, and can be under half the real one."]}, "run_times": {"this_property": ["Our DFT code, r²SCAN single point (12 atoms, 48 k-points): 11 s on 4 vCPUs (AMD EPYC).", "Our DFT code, r²SCAN DFPT Γ-point phonons, permittivity and Born charges with their ground state (12 atoms, 5×5×5 k-mesh, further k-points of its own for the field's response): 2.1 min on 16 vCPUs (AMD EPYC)."]}}